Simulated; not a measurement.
{"series": "The Co vacancy on Co2Si (space group Pnma)", "what_changes": "the face", "about": "These values are gathered from the members' own records, and the series may have further members that aren't given here. A pair of members is compared in the methods that have both. The methods disagree on it if two put it in opposite orders, each by more than any stated margin, and it's otherwise too close to tell if one is within that margin. Signs are counted likewise. A percentage is null where the mean size is within the margin. Agreement between methods doesn't show that they're right.", "quantities": [{"quantity": "its migration barrier in the easiest direction, in eV", "methods_and_checks": ["Plane-wave DFT, on the structures of each member's meta-GGA, which began from a learned potential's search. PBEsol and RPBE are single points. A migration barrier is the highest saddle of the lowest route found on which the defect advances without end, over the lowest form that has the same atoms, which needn't lie on that route. The faces are bare and relaxed, and are ideal cuts unless a note says otherwise. A plane's energy here is the mean of an ideal cut's two sides, so a single face of another plane can be lower. This method missed its lab check. The main method differed from 11 measured barriers of a metal's own adatom, on faces of Al, Cu, Ir, Rh and W, by 22% on average (9 too high), and gave no value for 1 more. Our limit for passing is 20%. Vacancies, formation energies and compounds' faces are unchecked."], "members": [{"member": "(001)"}, {"member": "(010)"}, {"member": "(011)"}, {"member": "(100)"}, {"member": "(101)"}]}, {"quantity": "its activation energy in the easiest direction, with its effective formation from the bulk at the exact composition, in eV", "methods_and_checks": ["Plane-wave DFT, on the structures of each member's meta-GGA, which began from a learned potential's search. PBEsol and RPBE are single points. A migration barrier is the highest saddle of the lowest route found on which the defect advances without end, over the lowest form that has the same atoms, which needn't lie on that route. The faces are bare and relaxed, and are ideal cuts unless a note says otherwise. A plane's energy here is the mean of an ideal cut's two sides, so a single face of another plane can be lower. This method missed its lab check. The main method differed from 11 measured barriers of a metal's own adatom, on faces of Al, Cu, Ir, Rh and W, by 22% on average (9 too high), and gave no value for 1 more. Our limit for passing is 20%. Vacancies, formation energies and compounds' faces are unchecked."], "members": [{"member": "(001)"}, {"member": "(010)"}, {"member": "(101)"}]}]}